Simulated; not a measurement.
{"formula": "Sc2MgRuC", "space_group": "P4/mmm", "property": "electric field gradients and quadrupole couplings", "method": {"name": "r²SCAN", "program": "dft", "known_error": "In our tests on 74 crystals, 83 quadrupole couplings of various elements lay typically 10% from the measured ones, and within 25% four times in five, though small ones can be far off."}, "notes": ["The gradients are for atoms at rest. Vzz is the tensor's principal value of largest size. A coupling is the size of eQVzz/h, for the isotope's tabulated quadrupole moment Q (Stone, IAEA, INDC(NDS)-0833, 2021)."], "caution": "Some of these results are doubtful; see the notes after them.", "values": {"sites": {"Sc": {"Vzz_1e21_V_per_m2": -7.25, "asymmetry": 0.66, "Vzz_axis": "at right angles to c (towards a neighbouring C)", "isotope": "45Sc", "quadrupole_coupling_size_MHz": 38.6, "highest_NQR_line_MHz": 7.89}, "Mg": {"Vzz_1e21_V_per_m2": -0.74, "asymmetry": 0.0, "isotope": "25Mg", "quadrupole_coupling_size_MHz": 3.58, "highest_NQR_line_MHz": 1.07}, "Ru": {"Vzz_1e21_V_per_m2": -19.2, "asymmetry": 0.0, "isotope": "101Ru", "quadrupole_coupling_size_MHz": 214, "highest_NQR_line_MHz": 64.2}, "C": {"Vzz_1e21_V_per_m2": -2.74, "asymmetry": 0.0}}}, "structure": {"cell": {"a": 4.621, "c": 3.913}, "sites": [["Sc", "2e", 0, 0.5, 0.5], ["Mg", "1a", 0, 0, 0], ["Ru", "1c", 0.5, 0.5, 0], ["C", "1d", 0.5, 0.5, 0.5]], "relaxed_in": "r²SCAN", "starting_structure": "a calculated one from the Alexandria database"}, "ground_state": {"method": "r²SCAN", "program": "dft", "energy_above_hull_meV_per_atom": 37, "magnetic_order": "none"}, "notes_on_the_results": {"notes": ["At Mg, Ru and C, a coarser mesh of k-points may change the gradient by up to a quarter, or by 0.04 × 10²¹ V/m² where it is small."]}, "run_times": {"this_property": ["r²SCAN single point with electric field gradients, 2 runs (5 atoms): 16 s (2,156 k-points) and 24 s (4,536 k-points) on 4 vCPUs (AMD EPYC)."]}}